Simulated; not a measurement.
{"material": "amorphous Si₄₂Al₂₃Zr₂₃B₁₂ oxide", "nominal_atomic_percent": {"Al": 8.14, "B": 4.25, "O": 64.6, "Si": 14.87, "Zr": 8.14}, "how_its_cells_were_made": "The learned potential PET-MAD-S 1.6 cooled 6 melts of about 98 atoms (starting temperature 4000 to 4500 K) at 110 to 120 K/ps, with its pressure corrected to DFT's, to 45% of their starting temperature, and then to 300 K in a few ps. VASP, in r²SCAN+rVV10 without spin, then relaxed each glass's atoms and volume at 0 K. Springs kept the hot anions from pairing. So fast a quench leaves more disorder than a real glass has, and the composition may really crystallise or unmix.", "cell": "Number 3 of 6. One cell's values scatter about the glass's.", "atoms_in_the_cell": {"Al": 8, "B": 4, "O": 62, "Si": 14, "Zr": 8}, "structure": {"method": "A learned potential's quench, last relaxed in r²SCAN+rVV10 by our DFT code.", "cubic_cell_side_angstrom": 10.991, "positions_angstrom": {"Al": [[5.77, 9.76, 5.22], [4.08, 6.63, 9.58], [4.68, 9.55, 10.04], [0.53, 5.85, 1.34], [4.1, 0.89, 5.46], [10.69, 3.17, 5.42], [0.36, 0.43, 5.95], [1.72, 1.59, 10.11]], "B": [[1.8, 0.54, 3.78], [7.69, 0.59, 9.52], [10.26, 0.16, 9.48], [9.09, 1.87, 4.66]], "O": [[6.94, 7.87, 0.97], [0.95, 10.54, 4.33], [2.74, 7.35, 3.56], [4.82, 8.41, 4.49], [5.02, 1.61, 10.91], [5.12, 10.11, 0.73], [8.16, 1.12, 3.99], [9.08, 6.17, 4.88], [7.01, 3.16, 0.34], [2.59, 2.05, 8.59], [5.51, 4.28, 6.68], [6.31, 1.14, 2.1], [2.61, 9.52, 2.11], [6.74, 1.11, 8.7], [7.38, 0.29, 10.85], [3.04, 5.5, 10.32], [1.94, 4.95, 1.64], [0.27, 7.39, 4.27], [9.23, 9.4, 4.32], [4.34, 10.27, 6.22], [5.3, 3.6, 9.39], [0.33, 4.68, 4.9], [10.62, 9.81, 9.69], [8.6, 7.69, 10.06], [7.39, 6.39, 6.99], [6.59, 6.92, 3.29], [4.46, 1.98, 6.69], [6.65, 9.86, 3.34], [3.55, 8.31, 9.41], [9.88, 5.77, 7.45], [8.91, 3.01, 5.38], [2.19, 2.98, 0.01], [0.12, 1.19, 9.61], [10.26, 5.65, 2.63], [1.54, 10.67, 7.05], [10.48, 1.59, 4.56], [7.98, 5.38, 0.96], [10.89, 6.32, 10.69], [2.65, 1.16, 4.61], [9.48, 8.17, 1.84], [8.07, 4.65, 9.34], [4.36, 6.02, 7.93], [5.96, 6.51, 9.87], [1.74, 0.88, 2.46], [4.44, 4.02, 0.94], [5.59, 0.6, 4.59], [0.19, 10.0, 1.38], [4.02, 7.53, 1.31], [9.31, 8.19, 6.63], [0.79, 3.97, 8.56], [8.96, 0.41, 9.11], [6.28, 9.0, 9.6], [2.81, 8.04, 6.23], [2.25, 0.13, 10.95], [0.78, 2.31, 6.57], [9.8, 10.78, 6.43], [4.15, 10.76, 8.9], [3.97, 5.91, 5.29], [1.14, 7.54, 1.49], [7.26, 9.74, 6.06], [2.76, 4.12, 6.85], [9.77, 3.77, 10.87]], "Si": [[5.99, 0.5, 0.66], [5.43, 3.21, 10.97], [2.87, 4.35, 0.47], [4.08, 5.02, 6.63], [10.6, 5.93, 4.24], [8.21, 4.16, 10.93], [8.9, 6.64, 6.5], [1.69, 10.67, 1.36], [3.56, 7.43, 4.95], [8.86, 9.59, 5.92], [2.63, 7.88, 2.04], [7.01, 7.78, 10.31], [6.78, 0.5, 3.49], [1.78, 3.1, 7.63]], "Zr": [[10.29, 4.97, 9.25], [4.85, 1.65, 8.5], [10.32, 8.39, 10.97], [8.25, 6.64, 2.37], [2.98, 9.54, 7.53], [5.59, 8.35, 2.38], [6.4, 5.2, 8.19], [10.8, 9.06, 3.3]]}}, "density": {"method": "The volume that VASP's r²SCAN+rVV10 gave after the learned potential's quench.", "known_error": "It was 4% from the measured density (root mean square) in 45 oxide glasses and dense films.", "g_per_cm3": 2.97}, "thermal_conductivity": {"method": "Calculated by the harmonic theory of Allen and Feldman, in r²SCAN+rVV10 without spin, by our plane-wave PAW DFT code. That relaxed the cell's atoms again at its volume, to 0.003 eV/Å, and found its force constants by perturbation theory, at 500 eV and Γ. They were interpolated to 4×4×4 wavevectors, with the long-ranged forces of the Born charges. A mode's diffusivity sums its couplings to the others by the heat flux, and we gave that sum's delta function a Gaussian's standard deviation of 1.5 meV, which is four spacings of the lower half of the modes. The modes have Bose–Einstein statistics, and the structure is frozen at every temperature. Anharmonicity, the long free paths of sound waves, any electrons' heat and a film's interfaces are left out.", "known_error": "It usually reads low, and it failed its check on films. For about 55 bulk oxide glasses at room temperature, it gave a median 0.8 of the measured value, and 0.65 to 1.1 for eight in ten. About a quarter of those were measured as diffusivities, which we multiplied by our own heat capacities. For 19 oxide and nitride films the median was 0.8 too, but that range was 0.5 to 1.6, and it predicted the changes between one laboratory's films no better than assuming none. In–Zn and In–Ga–Zn oxides read 0.45 to 0.75, and no oxide of Hf or Zr could be checked. Other temperatures are nearly unchecked, and the cold values can be much lower still, as Si₃N₄'s was at 100 K.", "at_300_k_w_per_m_k": 0.725, "along_x_y_and_z_at_300_k_w_per_m_k": [0.808, 0.696, 0.669], "by_temperature_w_per_m_k": {"100 K": 0.379, "150 K": 0.513, "200 K": 0.606, "250 K": 0.673, "300 K": 0.725, "400 K": 0.795, "500 K": 0.839, "600 K": 0.867}}, "dielectric_response": {"method": "Perturbation theory in r²SCAN+rVV10 by our DFT code, on a shifted 2×2×2 mesh, with the ions' part from the harmonic modes at Γ. One soft mode can dominate that part in a cell.", "known_error": "These weren't themselves checked against measurements. In 356 oxide cells both constants were a median 2% above those of a method in VASP, whose static constant erred by about 25% against measured oxides. That one was 1.6 to 1.8 times too high for five of nine films with much La or Zr, and only 0.4 to 0.6 of the four highest measured constants, those of Nb₂O₅, SrTa₂O₆, LaLuO₃ and a bismuth borate.", "electronic_dielectric_constant": 2.68, "static_dielectric_constant": 6.56, "mean_born_charges_e": {"Al": 2.76, "B": 2.38, "O": -1.81, "Si": 3.3, "Zr": 4.28}}, "run_times": ["r²SCAN+rVV10 relaxation, perturbation theory with a field and Allen–Feldman sums in our DFT code (96 atoms): 341 s on 16 vCPUs (AMD EPYC)."]}